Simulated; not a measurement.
{"step": "Sc(Me-amd)3* → Sc(CH3NC(CH3)NCH2)(Me-amd)2* + H*", "covered_by": "Sc*, 21 in the cell, or 10.3 a nm²", "abbreviations": {"Me-amd": "N,N'-dimethylacetamidinate, C4H9N2"}, "face": "Al₃Sc(111)", "about": "Part of a network of reactions for the thermal atomic layer deposition of Al3Sc on itself. The slab was cut from the crystal at rev-vdW-DF2's lattice (a = 4.094 Å), and is 7.3 Å thick, with its lowest 50% of atoms held and Al and Sc outermost. In rev-vdW-DF2 it had the lowest surface energy of 9 endings of 5 low-index faces that aren't polar, each in its smallest cell, at chemical potentials midway between those of the film's equilibria with its two neighbouring solids. In rev-vdW-DF2's tests of this slab with Cl, CO and an adatom, a finer k-mesh than the energies' moved an energy of adsorption by up to 0.03 eV (2.3%), a wider cell (where the site was the same) by 0.04 eV (2.8%), and more held layers by 0.11 eV (7.6%), where the percentages are of those energies' mean size.", "method": "Plane-wave PAW DFT in our DFT code. rev-vdW-DF2 made the structures and vibrations, from starts that learned potentials proposed, and r²SCAN+rVV10, optB88-vdW and RPBE are single points on those structures. optB88-vdW is close kin to rev-vdW-DF2, so their agreement shows little. RPBE has no dispersion, so it binds large fragments too weakly, to the slab and to each other. A star marks what is adsorbed. Energies are electronic, with no zero-point energy unless they say so. PET-MAD ran with D3 dispersion. The slab is Al84Sc28, with its lowest 56 atoms held, in a cell of 2.03 nm² by 27.5 Å, with a dipole correction. Its k-mesh is 2×2 shifted for structures and 2×2 shifted for energies, which are extrapolated from a Gaussian smearing of 0.2 eV. Each energy had a search for lower electronic states. rev-vdW-DF2's also tested for a magnet, and the other methods have spin only where it found one. But r²SCAN+rVV10, which favours magnets, was tried with spin on this layer in any case. In a bond or a structure the slab's atoms are marked (s) and the layer's (l), and z is from the slab's highest atom under the layer alone. Atoms count as bonded within 1.22 times the sum of their covalent radii plus 0.1 Å, and hollows of different stacking aren't told apart. Wavenumbers are with the slab held still, so by the reduced mass the stretch of a bond to one of its atoms is too low, by up to about half where that atom is much the lighter. The layer is held still too, so the stretch of a heavy atom's bond to one of its light atoms can be several times too low. The layer serves as the surface. Its atoms stay near their places in the lowest arrangement found in which all touch the slab, and none of the slab's moves by over about 1.8 Å. Each energy is taken against that layer alone. Whatever the equation names is added to the whole layer. Whether such a layer would form, or last at a process's temperature, isn't tested here. Each reactant and product is at its lowest found, in a cell of its own with the whole layer.", "the_layer_alone_in_rev-vdW-DF2": {"copies_by_their_bonds": {"Sc to 3 Al": 14, "Sc to 1 Sc": 7}, "contacts_of_bonding_length_between_copies": {"Sc–Sc": 63}}, "search": "The learned potential PET-MAD began 18 scans and 40 guesses with the bonds half made, and refined the lowest. DFT tried 1 of its lowest paths, and a lower one may exist. Moves between sites are taken to be faster than the step.", "known_errors": ["Against 15 barriers of small molecules on Ru, Rh, Ir and NiAl, derived from measurements (three are those of functionals that match molecular beams, one of them RPBE), the mean absolute error was 0.41 eV (46% of the mean size) in rev-vdW-DF2, 0.50 (55%) in r²SCAN+rVV10, 0.35 (39%) in optB88-vdW and 0.16 (18%) in RPBE. On average rev-vdW-DF2 put the 7 from the gas 0.56 eV (77%) too low, the 5 splittings on the surface 0.29 eV (31%) too low and the 3 recombinations 0.28 eV (22%) too high. In rev-vdW-DF2, 29 differences between them of over 0.2 eV (0.87 on average) were 58% off, and 86% had the right sign. So rev-vdW-DF2 missed our pass mark (0.2 eV and 25%, with differences under 50% off and 85% right in sign). RPBE met it. Trends between faces are barely tested. No measured case had a halogen, a precursor or a large ligand, or was on Mo or a silicide.", "In all 26 whole reactions that were checked against tabulated enthalpies (of metal halides, carbonyls and RuO₄), all four methods put the way from the gaseous precursor to the film too far uphill, by a mean 1.6 to 1.9 eV a molecule (47% to 57% of the mean size). Their spread doesn't show this error, and how it's shared among the steps is unknown.", "That check is of clean faces. Among spectators only two values were checked, water's binding among O on Ru and CO's barrier to burning among O on Rh (with 0.44 of a layer, against the measured 0.5), and the mean absolute error was 0.18 eV (20% of the mean size) in rev-vdW-DF2, 0.33 (37%) in r²SCAN+rVV10, 0.18 (21%) in optB88-vdW and 0.27 (30%) in RPBE. These are too few for a pass.", "A lower arrangement may exist. A fragment that is no step's reactant has seldom had such a start.", "Of 161 random states and tops on covered faces, a search twice as long from another seed found one lower by over 0.1 eV for 29 (18%), by 1.12 eV at most, and only a higher one for 25. It found one for 1 of the 2 that had none.", "In 14 random cases with no spin in the narrower cells, VASP's r²SCAN+rVV10 gave the saddles' heights over their two ends within 0.008 eV of this program's on average (1.0% of their mean size), and 0.04 eV at worst."], "outcome": "The top is a saddle that was converged on DFT's forces, with a negative curvature along its mode. DFT relaxations from its two sides gave the structures before and after it. Those could stop at 0.05 eV/Å, so either may be a shelf and no true minimum.", "top_above_the_reactants_eV": {"covered": {"rev-vdW-DF2": 0.61, "r²SCAN+rVV10": 0.5, "optB88-vdW": 0.68, "RPBE": 0.6, "range": "0.18 eV, 30% of their mean size (0.18 eV without RPBE)"}, "clean": {"rev-vdW-DF2": 0.92, "r²SCAN+rVV10": 1.01, "optB88-vdW": 0.97, "RPBE": 1.17}}, "top_above_the_free_molecule_eV": {"covered": {"rev-vdW-DF2": -6.45, "r²SCAN+rVV10": -6.63, "optB88-vdW": -6.63, "RPBE": -1.78, "range": "4.85 eV, 90% of their mean size (0.18 eV without RPBE)", "signs": "agree"}, "clean": {"rev-vdW-DF2": -1.69, "r²SCAN+rVV10": -1.71, "optB88-vdW": -1.81, "RPBE": 1.41}}, "rise_of_the_top_from_the_clean_face_eV": {"rev-vdW-DF2": -4.76, "r²SCAN+rVV10": -4.92, "optB88-vdW": -4.82, "RPBE": -3.19, "range": "1.73 eV, 39% of their mean size (0.16 eV without RPBE)", "signs": "agree"}, "rates": {"about": "By transition-state theory, at kT/h over the highest in free energy of the top and the two sides, with no tunnelling, diffusion or count of equivalent paths. Where two fragments meet, a constant is per site, and is to be multiplied by both coverages. The adsorbate's atoms vibrate harmonically on a rigid slab, with imaginary modes and those under 50 cm⁻¹ raised to that, which understates the entropy of what is loosely bound. They leave out the layer's own vibrations and the entropy of its arrangements. The products apart have no energy here, so no rise to them is counted.", "°C": [200, 300, 400], "forward": {"rev-vdW-DF2_zero_point_change_to_the_top_eV": -0.14, "rev-vdW-DF2_prefactor_over_the_top_at_300_°C_per_s": "3.3e+12", "log10_rate_constant_per_s": {"rev-vdW-DF2": [7.5, 8.4, 9.0], "r²SCAN+rVV10": [8.6, 9.3, 9.9], "optB88-vdW": [6.7, 7.8, 8.5], "RPBE": [7.6, 8.5, 9.1], "range": [1.9, 1.5, 1.4], "range_without_RPBE": [1.9, 1.5, 1.4]}}, "from_the_gas": {"about": "Of an ideal gas that is trapped at every collision, and then either leaves or takes this step, on 15 sites a nm².", "collisions_per_site_and_s_at_10_Pa": [4700.0, 4200.0, 3900.0], "log10_chance_per_collision": {"rev-vdW-DF2": [0.0, 0.0, 0.0], "r²SCAN+rVV10": [0.0, 0.0, 0.0], "optB88-vdW": [0.0, 0.0, 0.0], "RPBE": [0.0, 0.0, 0.0], "range": [0.0, 0.0, 0.0], "range_without_RPBE": [0.0, 0.0, 0.0]}}}, "in_rev-vdW-DF2": {"apart": {"Sc(Me-amd)3*": "Sc to 4 Sc; N to 1 Sc (×2); C to 3 Sc (×3); C to 1 Sc (×5); N to 3 Sc (×2); H to 1 Sc (×3); N to 2 Sc (×2)"}, "along_the_path": {"before": {"eV_against_the_top_on_the_structures_mesh": -0.28, "parting_C32–H33_Å": 1.14, "bonded": "Sc to 4 Sc; N to 2 Sc (×3); C to 3 Sc; C to 1 Sc (×6); H to 1 Sc (×4); N to 3 Sc (×2); C to 2 Sc (×2); N to 1 Sc"}, "top": {"eV_against_the_top_on_the_structures_mesh": 0.0, "parting_C32–H33_Å": 1.49, "bonded": "Sc to 4 Sc; N to 2 Sc (×3); C to 3 Sc; C to 1 Sc (×5); H to 1 Sc (×3); N to 3 Sc (×2); C to 2 Sc (×3); N to 1 Sc; H to 2 Sc"}, "after": {"eV_against_the_top_on_the_structures_mesh": -1.72, "parting_C32–H33_Å": 2.5, "bonded": "Sc to 4 Sc; N to 2 Sc (×2); C to 3 Sc (×3); C to 1 Sc (×4); H to 1 Sc (×5); N to 3 Sc (×2); C to 2 Sc; N to 1 Sc (×2); H to 3 Sc"}}, "at_the_top": {"bonds_to_the_slab_Å": {"Sc1–Sc(l)": [2.94, 2.96, 3.12, 3.41], "N6–Sc(l)": [2.28, 2.63], "C7–Sc(l)": [2.41, 2.43, 2.46], "C8–Sc(l)": [2.72], "H9–Sc(l)": [2.25], "N12–Sc(l)": [2.16, 2.33, 2.43], "C13–Sc(l)": [2.57], "H15–Sc(l)": [2.15], "C17–Sc(l)": [2.61], "H20–Sc(l)": [2.21], "N21–Sc(l)": [2.16, 2.3, 2.45], "C22–Sc(l)": [2.23, 2.58], "N27–Sc(l)": [2.24], "C32–Sc(l)": [2.42, 2.68], "H33–Sc(l)": [2.02, 2.16], "N36–Sc(l)": [2.23, 2.35], "C37–Sc(l)": [2.29, 2.5], "C38–Sc(l)": [2.73], "N42–Sc(l)": [2.18, 2.22], "C43–Sc(l)": [2.71]}, "own_bonds_Å": {"Sc1–C2": 2.68, "Sc1–H3": 2.28, "Sc1–N6": 2.2, "C2–N6": 1.48, "N6–C7": 1.47, "C7–C8": 1.53, "C7–N12": 1.48, "N12–C13": 1.48, "C17–N21": 1.47, "N21–C22": 1.46, "C22–C23": 1.52, "Sc1–N27": 2.16, "C22–N27": 1.48, "Sc1–C28": 2.69, "N27–C28": 1.45, "Sc1–N36": 2.42, "C32–N36": 1.43, "N36–C37": 1.5, "C37–C38": 1.52, "C37–N42": 1.44, "N42–C43": 1.47}, "bader_charge_e": "not given, as its basins were doubtful", "work_function_eV": {"the_layer_alone": 3.72, "with_it": 2.67}, "moment_of_the_cell_μB": 0.48, "wavenumbers_cm-1": "1005i 72 93 105 107 114 121 134 135 142 159 170 173 180 183 196 213 217 220 229 236 247 252 254 262 267 274 278 290 292 294 302 303 312 329 332 352 354 357 358 382 387 447 478 486 516 528 531 583 620 639 668 674 730 753 812 833 842 934 953 955 960 981 985 988 1009 1024 1031 1046 1057 1060 1061 1065 1065 1069 1072 1078 1110 1120 1131 1142 1147 1148 1158 1178 1180 1342 1342 1351 1360 1365 1367 1370 1375 1382 1385 1387 1391 1396 1405 1408 1412 1417 1419 1442 1453 1465 1478 1480 1481 1495 1519 2638 2656 2663 2669 2710 2718 2758 2775 2806 2808 2859 2868 2890 2892 2892 2911 2921 2923 2935 2936 2938 2957 2964 2975 2999 3017", "structure_Å": "Sc1 0.00 0.00 4.68; C2 -0.40 2.06 6.34; H3 -0.46 0.99 6.68; H4 0.52 2.47 6.78; H5 -1.26 2.54 6.82; N6 -0.44 2.14 4.86; C7 -0.28 3.49 4.28; C8 -0.98 4.57 5.10; H9 -1.04 5.57 4.60; H10 -2.03 4.31 5.33; H11 -0.48 4.78 6.06; N12 1.11 3.88 3.95; C13 1.98 4.06 5.12; H14 1.59 4.81 5.83; H15 3.00 4.45 4.85; H16 2.19 3.11 5.64; C17 4.18 0.87 4.94; H18 5.07 0.62 5.54; H19 3.31 1.01 5.60; H20 4.42 1.89 4.50; N21 3.88 -0.14 3.91; C22 3.26 -1.34 4.46; C23 4.14 -2.09 5.42; H24 3.74 -3.08 5.69; H25 4.33 -1.53 6.36; H26 5.15 -2.28 4.98; N27 1.89 -1.01 4.93; C28 1.38 -1.94 5.92; H29 1.33 -3.00 5.58; H30 0.34 -1.67 6.22; H31 1.96 -1.91 6.87; C32 -1.67 -2.71 4.60; H33 -2.07 -3.91 3.80; H34 -0.58 -2.95 4.57; H35 -2.06 -2.99 5.59; N36 -1.91 -1.39 4.11; C37 -3.29 -0.83 4.30; C38 -4.07 -1.50 5.41; H39 -3.53 -1.57 6.37; H40 -4.40 -2.55 5.17; H41 -5.02 -0.97 5.58; N42 -3.34 0.61 4.22; C43 -3.70 1.32 5.46; H44 -3.10 1.00 6.33; H45 -3.55 2.42 5.32; H46 -4.77 1.24 5.71; Sc(l) -2.20 2.28 3.41; Sc(l) 1.93 -0.98 2.69; Sc(l) -1.42 -0.51 2.13; Sc(l) 0.69 2.11 2.49; Sc(l) -0.41 5.09 2.49; Sc(l) 2.74 4.59 2.72; Sc(l) 4.04 1.39 2.39; Sc(l) 4.96 -1.64 2.54; Sc(l) -3.52 -2.73 3.05; Sc(l) -0.48 -3.60 2.36; Sc(l) -4.64 0.21 2.47"}}, "notes": ["The two faces' tops are bound in unlike ways, so their difference includes a change of path."], "doubts": ["Some of these results are doubtful; see the notes after them."], "notes_on_the_results": {"doubts": ["Sc(Me-amd)3* moves an atom of the slab or the layer by 0.76 Å, so it doesn't simply lie on the face as that was cut.", "The top moves an atom of the slab or the layer by 0.79 Å, so it doesn't simply lie on the face as that was cut.", "The layer alone has a moment in r²SCAN+rVV10 that differs from rev-vdW-DF2's by over 2 μB, so that energy may include the slab's own magnetism."]}, "run_times": ["a search for a fragment's layers with the learned potential PET-MAD (147 atoms): 5,693 s on 16 vCPUs (Intel Xeon).", "anneals by molecular dynamics, and relaxations with a learned potential, and not DFT (133 atoms): 142 s on one shared H100.", "relaxations with a learned potential, and not DFT (133 atoms): 1 s on one shared H100.", "rev-vdW-DF2 relaxation of a slab in our DFT code, 5 runs (133 atoms): 174 to 1,219 s each on 16 vCPUs (AMD EPYC, Intel Xeon).", "rev-vdW-DF2 single point on a slab in our DFT code, with a search for lower electronic states, 4 runs (133 to 179 atoms): 81 to 2,662 s each on 16 vCPUs (Intel Xeon).", "a search for a fragment's poses with the learned potential PET-MAD (179 atoms): 5,232 s on 16 vCPUs (AMD EPYC).", "a search for a step's saddles with the learned potential PET-MAD (179 atoms): 2,343 s on 16 vCPUs (AMD EPYC).", "rev-vdW-DF2 search for a saddle and its ends in our DFT code, with the learned potential PET-MAD choosing the steps (179 atoms): 10,004 s on 16 vCPUs (Intel Xeon).", "r²SCAN+rVV10 single point on a slab in our DFT code, with a search for lower electronic states, 2 runs (133 atoms): 381 to 1,227 s each on 16 vCPUs (AMD EPYC, Intel Xeon).", "optB88-vdW single point on a slab in our DFT code, with a search for lower electronic states, 2 runs (133 to 179 atoms): 54 to 904 s each on 16 vCPUs (AMD EPYC, Intel Xeon).", "RPBE single point on a slab in our DFT code, with a search for lower electronic states, 2 runs (133 to 179 atoms): 66 to 869 s each on 16 vCPUs (Intel Xeon).", "a single point in our DFT code, with no result as it passed its time limit: 10,804 s on 16 vCPUs (Intel Xeon).", "r²SCAN+rVV10 single point on a slab in our DFT code, with a search for lower electronic states (179 atoms): 3,939 s on 32 vCPUs (Intel Xeon).", "rev-vdW-DF2 force constants of an adsorbate by finite differences in our DFT code, 8 runs (179 atoms): 2,580 to 8,098 s each on 16 vCPUs (AMD EPYC, Intel Xeon)."]}